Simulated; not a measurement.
{"formula": "CrAsO4", "space_group": "Cmmm", "property": "orbital make-up of the electronic states", "method": {"name": "r²SCAN+U (U = 1 eV on Cr), with Löwdin's projections of the states", "program": "our DFT code", "known_error": "In our tests on eleven compounds of Cr to Ni, VASP's U, which acts on other orbitals than our DFT code's, gave the d states 1 to 9 points more of the valence edge, in one made the lowest empty state another band's, and moved the d states' centre up by up to 0.4 eV and the anion's p down by up to 0.6 in the five where those were compared, while another choice of orbitals often changes a share by 10 to 60% of itself."}, "notes": ["Our DFT code projects the states on free atoms' orbitals, made orthogonal by Löwdin's method, and our own script averages over energy, so counts and shares are approximate.", "A shell's centre is the mean energy of the middle 80% of its filled states, over all its element's atoms, and its marks are the means around their 10% and 90% points. Its count includes its share of the bonds, so a formally empty shell has one too.", "What a shell has below the lowest energy that is counted, as in the 2s bands of N, O and F, is left out, so its count can be short.", "Energies are from the valence-band top, and states are counted down to −12 eV, or −17 for As 4s. A shell may have gaps between its marks, so its centre is a mean and needn't be a level. Weight in a distant band can pull a mark far out, and the centre too.", "The U lowers the filled states of the shell that it acts on and raises the empty ones, so these figures depend on its size.", "The shares of the highest filled and the lowest empty state are means over any states that are degenerate with them. Those within 0.3 eV can differ, since a flatter band nearby can outweigh that state.", "The rest of the states lies in shells that aren't named, such as most elements' outer s, or in no orbital, as between the atoms. Most metals' empty p shells aren't projected on, so their neighbours' counts and shares take in part of that weight.", "The remaining notes are on the crystal's structure and ground state.", "In our tests on oxides, the gap in r²SCAN with a U missed measured ones by 0.5 eV on average, and was about as often too wide as too narrow.", "r²SCAN+U can choose the wrong magnetic order, or give one to a crystal that really has none."], "structure": {"cell": {"a": 6.166, "b": 6.41, "c": 2.89}, "sites": [["Cr", "2a", 0, 0, 0], ["As", "2c", 0.5, 0, 0.5], ["O", "4h", 0.21, 0, 0.5], ["O", "4i", 0, 0.3134, 0]], "relaxed_in": "r²SCAN+U (U = 1 eV on Cr)", "starting_structure": "a calculated one from the Alexandria database"}, "values": {"filled_shells": {"Cr 3d": {"electrons_per_atom": 4.1, "centre_eV": -2.47, "lower_mark_eV": -6.0, "upper_mark_eV": -0.4}, "As 4s": {"electrons_per_atom": 0.7, "centre_eV": -10.93, "lower_mark_eV": -12.0, "upper_mark_eV": -7.6}, "As 4p": {"electrons_per_atom": 1.2, "centre_eV": -6.92, "lower_mark_eV": -8.0, "upper_mark_eV": -4.4}, "O 2p": {"electrons_per_atom": 4.9, "centre_eV": -4.05, "lower_mark_eV": -7.7, "upper_mark_eV": -1.5}}, "shares_within_0.3_eV_of_the_valence_band_top_percent": {"Cr 3d": 50, "O 2p": 48, "the rest": 2}, "shares_within_0.3_eV_of_the_conduction_band_bottom_percent": {"Cr 3d": 46, "As 4s": 20, "O 2p": 15, "the rest": 19}, "shares_of_the_highest_filled_state_percent": {"O 2p": 54, "Cr 3d": 45, "the rest": 1}, "shares_of_the_lowest_empty_state_percent": {"Cr 3d": 50, "As 4s": 19, "O 2p": 12, "the rest": 20}}, "ground_state": {"method": "r²SCAN+U", "program": "our DFT code", "energy_above_hull_meV_per_atom": 22, "magnetic_order": "antiferromagnetic"}, "notes_on_the_results": {"notes": ["The remaining notes are on the crystal's structure and ground state.", "The crystal lies 22 meV per atom above another structure of this formula, one from our own calculations in space group Pbcn."]}, "run_times": {"this_property": ["Our DFT code, r²SCAN+U single point with density of states (12 atoms, 180 k-points, 1,690-point k-mesh for the density of states, spin-polarised): 24 s on 16 vCPUs (AMD EPYC)."]}}